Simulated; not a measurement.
{"formula": "MnSbF4", "space_group": "I4_1/amd", "property": "phonon spectrum", "method": {"name": "harmonic phonons by finite displacements in r²SCAN+U", "program": "Our DFT code for the forces and phonopy 4.13 for the interpolation, with our own scripts for the force constants and sums", "known_error": "In our tests of r²SCAN, 11 of 136 crystals with a measured structure had an imaginary mode, and in 7 crystals whose lowest mode was at 20i to 73i cm⁻¹, VASP's lay within 9 cm⁻¹ of it."}, "notes": ["The force constants are from frozen waves at 4 distinct wavevectors, on a superlattice that is at least 11 Å across.", "The zone's boundary is listed only where a wave doubles the cell.", "A negative frequency is an imaginary one.", "Wavevectors q are in the reciprocal axes of the conventional cell. After ≡ comes the shortest equivalent one.", "The values leave out spin–orbit coupling.", "The remaining notes are on the crystal's structure and ground state.", "In our tests on five chlorides and bromides, the gap in r²SCAN with a U was up to 1.5 eV too narrow. We have tested no fluoride, whose gap may be several eV too narrow.", "r²SCAN+U can choose the wrong magnetic order, or give one to a crystal that really has none."], "caution": "Some of these results are doubtful; see the notes after them.", "structure": {"origin_choice": 2, "cell": {"a": 8.003, "c": 5.961}, "sites": [["Mn", "4a", 0, 0.75, 0.125], ["Sb", "4b", 0, 0.25, 0.375], ["F", "16h", 0, 0.0136, 0.7375]], "relaxed_in": "r²SCAN+U (U = 1.7 eV on Mn)", "starting_structure": "a calculated one from the Alexandria database"}, "values": {"has_imaginary_modes": true, "most_imaginary_frequency_cm-1": -36, "most_imaginary_at": "q = (1/2, 1/2, 0)", "highest_frequency_cm-1": 467, "optical_frequencies_at_gamma_cm-1": [27, 44, 44, 51, 62, 70, 70, 73, 91, 95, 97, 97, 106, 106, 123, 157, 157, 163, 163, 180, 180, 194, 198, 216, 216, 287, 287, 292, 292, 339, 339, 435, 437], "frequencies_at_zone_boundary_cm-1": {"q = (1/2, 1/2, 0)": [-36, -36, 41, 41, 54, 54, 66, 66, 93, 93, 94, 94, 116, 116, 117, 117, 148, 148, 150, 150, 172, 172, 174, 174, 197, 197, 198, 198, 234, 234, 362, 362, 370, 370, 454, 454], "q = (0, 0, 1) ≡ (1, 0, 0)": [-35, -35, 42, 42, 48, 48, 53, 53, 65, 65, 70, 70, 86, 86, 107, 107, 112, 112, 149, 149, 153, 153, 159, 159, 204, 204, 262, 262, 289, 289, 294, 294, 396, 396, 429, 429], "q = (1/2, 0, 1/2)": [-13, 42, 47, 52, 59, 68, 81, 83, 89, 98, 106, 108, 119, 121, 126, 128, 133, 142, 142, 146, 149, 165, 172, 176, 187, 194, 198, 214, 273, 284, 290, 296, 377, 385, 426, 440]}, "dispersion_cm-1": {"(ζ, 0, 0)": {"ζ = 0": [0, 0, 0, 27, 44, 44, 51, 62, 70, 70, 73, 91, 95, 97, 97, 106, 106, 123, 157, 157, 163, 163, 180, 180, 194, 198, 216, 216, 287, 287, 292, 292, 339, 339, 435, 437], "ζ = 1/2*": [-6, 35, 40, 46, 46, 46, 52, 62, 65, 78, 84, 84, 101, 102, 116, 122, 127, 139, 154, 154, 158, 160, 167, 173, 193, 195, 201, 251, 277, 289, 291, 295, 374, 400, 424, 457], "ζ = 1": [-35, -35, 42, 42, 48, 48, 53, 53, 65, 65, 70, 70, 86, 86, 107, 107, 112, 112, 149, 149, 153, 153, 159, 159, 204, 204, 262, 262, 289, 289, 294, 294, 396, 396, 429, 429]}, "(ζ, ζ, 0)": {"ζ = 0": [0, 0, 0, 27, 44, 44, 51, 62, 70, 70, 73, 91, 95, 97, 97, 106, 106, 123, 157, 157, 163, 163, 180, 180, 194, 198, 216, 216, 287, 287, 292, 292, 339, 339, 435, 437], "ζ = 1/4*": [-23, 30, 35, 37, 40, 46, 70, 77, 83, 83, 84, 88, 95, 106, 107, 110, 135, 137, 150, 152, 157, 163, 172, 183, 190, 198, 209, 227, 252, 267, 306, 346, 351, 365, 424, 462], "ζ = 11/24*": [-37, -34, 39, 42, 50, 59, 64, 68, 92, 93, 93, 94, 113, 116, 116, 120, 146, 147, 150, 154, 167, 170, 173, 180, 191, 198, 198, 204, 232, 238, 353, 367, 370, 371, 445, 460], "ζ = 1/2": [-36, -36, 41, 41, 54, 54, 66, 66, 93, 93, 94, 94, 116, 116, 117, 117, 148, 148, 150, 150, 172, 172, 174, 174, 197, 197, 198, 198, 234, 234, 362, 362, 370, 370, 454, 454]}, "(0, 0, ζ)": {"ζ = 0": [0, 0, 0, 27, 44, 44, 51, 62, 70, 70, 73, 91, 95, 97, 97, 106, 106, 123, 157, 157, 163, 163, 180, 180, 194, 198, 216, 216, 287, 287, 292, 292, 339, 339, 435, 437], "ζ = 1/2*": [-49, -49, 47, 47, 53, 56, 56, 85, 85, 87, 91, 101, 105, 108, 117, 117, 131, 137, 137, 148, 157, 167, 175, 181, 181, 190, 221, 221, 282, 282, 296, 296, 361, 369, 407, 442], "ζ = 1": [-35, -35, 42, 42, 48, 48, 53, 53, 65, 65, 70, 70, 86, 86, 107, 107, 112, 112, 149, 149, 153, 153, 159, 159, 204, 204, 262, 262, 289, 289, 294, 294, 396, 396, 429, 429]}}, "density_of_states": {"bin_width_cm-1": 25, "percent_of_modes": [1, 8, 10, 12, 11, 10, 11, 7, 4, 3, 3, 4, 2, 1, 2, 3, 1, 4, 1], "percent_imaginary": 1.6}, "mean_frequency_cm-1": null, "zero_point_energy_meV_per_atom": null, "vibrational_entropy_J_per_K_mol_atoms": null, "isochoric_heat_capacity_J_per_K_mol_atoms": null}, "ground_state": {"method": "r²SCAN+U", "program": "our DFT code", "energy_above_hull_meV_per_atom": 373, "magnetic_order": "antiferromagnetic"}, "notes_on_the_results": {"notes": ["No Born charges could be had, so the LO–TO splitting is left out near Γ, and the top of each band of modes may be too low. So may the highest frequency, and any gap between the bands may be too wide or not be real.", "There are imaginary modes at 3 of the 4 wavevectors that were calculated. The lowest calculated mode is 36i cm⁻¹ at q = (1/2, 1/2, 0). It has 70% of its kinetic energy on F and 26% on Sb. F moves furthest. So the crystal would distort at 0 K, unless zero-point motion prevents it. Heat can make such a structure stable, which harmonic phonons can't show. The interpolation between the waves goes down to 49i cm⁻¹, which may be its own error.", "The sums over the modes don't count as values, since they need every mode to be real. With every imaginary mode, which is 1.6% of all, taken as a real one of the same size, the sums over the zone give a mean frequency of 168 cm⁻¹, a zero-point energy of 31.3 meV per atom, and at 298 K an entropy of 37.1 and a heat capacity of 23.2 J/(K·mol of atoms).", "The forces are those of its calculated antiferromagnetic order at 0 K.", "The dispersion's lines are in the reciprocal axes of the conventional cell, and run from Γ up to the wave that doubles the primitive cell. A point with * is interpolated, which is least sure for the lowest branches, and can make a real mode imaginary. A mode with * that lies below the lowest calculated one may be the interpolation's own error. Here the interpolation may well make the lowest modes too soft. Without the LO–TO splitting, its longitudinal modes may be too low at ζ = 0, and any interpolated point is less sure."]}, "run_times": {"this_property": ["Our DFT code, r²SCAN+U single point (12 atoms, 360 k-points, spin-polarised): 58 s on 4 vCPUs (AMD EPYC).", "Our DFT code, r²SCAN+U single point, 28 runs (spin-polarised): from 42 s (12 atoms, 360 k-points) to 2.3 min (24 atoms, 180 k-points) on 16 vCPUs, summing to 38 min.", "Our DFT code, PBEsol+U single point, 5 runs (12 atoms, spin-polarised): from 6 s (3×3×3 k-mesh, light settings) to 19 s (6×6×6 k-mesh) on 4 vCPUs (AMD EPYC), summing to 59 s.", "Our DFT code, PBEsol+U relaxation (12 atoms, 96 k-points, spin-polarised, 6 steps): 25 s on 4 vCPUs (AMD EPYC).", "Our DFT code, PBEsol+U search for the lowest filling of the orbitals (12 atoms, 3×3×3 k-mesh, spin-polarised, light settings): 8 s on 4 vCPUs (AMD EPYC).", "Our DFT code, PBEsol+U single point with band energies (12 atoms, 192 k-points, bands at 96 k-points, spin-polarised): 18 s on 16 vCPUs (AMD EPYC).", "Our DFT code, PBEsol+U single point with band energies, 4 runs (12 atoms, 192 k-points, spin-polarised): from 24 s (bands at 17 k-points) to 38 s (bands at 51 k-points) on 4 vCPUs (AMD EPYC), summing to 2.0 min.", "phonopy, phonon spectrum and thermal properties from given force constants (12 atoms): 2 s on 4 vCPUs (AMD EPYC).", "phonopy, phonon density of states from given force constants (12 atoms): 2 s on 4 vCPUs (AMD EPYC).", "phonopy, phonon dispersion from given force constants (12 atoms): 1 s on 4 vCPUs (AMD EPYC).", "Together these used 10 vCPU-hours."]}}